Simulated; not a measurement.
{"formula": "NaTaN2", "space_group": "R-3m", "property": "lattice thermal conductivity", "of": {"temperature_K": 300}, "method": {"name": "harmonic phonons by finite displacements in r²SCAN", "program": "Our DFT code for the forces and phonopy 4.13 for the interpolation, with our own scripts for the force constants and sums", "known_error": "In our tests of r²SCAN, 11 of 136 crystals with a measured structure had an imaginary mode, and in 7 crystals whose lowest mode was at 20i to 73i cm⁻¹, VASP's lay within 9 cm⁻¹ of it."}, "notes": ["Wavevectors q are in the reciprocal axes of the conventional cell.", "The values leave out spin–orbit coupling.", "The remaining notes are on the crystal's structure and ground state.", "The gap in r²SCAN is typically 20 to 30% too narrow, by our tests."], "caution": "The crystal's structure or ground state is in some doubt; see the notes after the results.", "structure": {"cell": {"a": 3.121, "c": 16.905}, "sites": [["Na", "3a", 0, 0, 0], ["Ta", "3b", 0, 0, 0.5], ["N", "6c", 0, 0, 0.231]], "relaxed_in": "r²SCAN", "starting_structure": "a calculated one from the Materials Project"}, "values": {"conductivity_W_per_m_K": null}, "ground_state": {"method": "r²SCAN", "program": "our DFT code", "energy_above_hull_meV_per_atom": 0, "magnetic_order": "none"}, "notes_on_the_results": {"notes": ["No conductivity was calculated, since the Boltzmann equation needs every phonon to be real.", "There are imaginary modes at 6 of the 8 wavevectors that were calculated. The lowest calculated mode is 55i cm⁻¹ at q = (0, 1/2, 1). It has 96% of its kinetic energy on Ta, and moves the atoms mostly perpendicular to c. Ta moves furthest. So the crystal would distort at 0 K, unless zero-point motion prevents it. Heat can make such a structure stable, which harmonic phonons can't show.", "The remaining notes are on the crystal's structure and ground state.", "Learned potentials relaxed some other structures of this formula and put them higher, and DFT didn't calculate them, so one may still be lower."]}, "run_times": {"this_property": ["Our DFT code, r²SCAN single point, 31 runs: from 6 s (4 atoms, 512 k-points) to 54 s (16 atoms, 128 k-points) on 4 vCPUs, summing to 11 min.", "Our DFT code, r²SCAN single point, 3 runs (16 atoms, 128 k-points): 8 to 15 s each on 16 vCPUs (AMD EPYC), summing to 37 s.", "Our DFT code, r²SCAN DFPT permittivity and Born charges with their ground state (4 atoms, 432 k-points, 1,372-point k-mesh for the density and further k-points of its own for the field's response): 30 s on 4 vCPUs (Intel Xeon).", "phonopy, phonon spectrum and thermal properties from given force constants (4 atoms): 2 s on 4 vCPUs (AMD EPYC).", "phonopy, phonon density of states from given force constants (4 atoms): 2 s on 4 vCPUs (AMD EPYC).", "Together these used 57 vCPU-minutes."]}}